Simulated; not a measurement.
{"series": "Fe on Zn's site in different crystals, at a charge of +1, as a scatterer of heat", "what_changes": "the host, in order of its own conductivity", "about": "These values are gathered from the members' own records, and the series may have further members that aren't given here. A pair of members is compared in the methods that have both. The methods disagree on it if two put it in opposite orders, each by more than any stated margin, and it's otherwise too close to tell if one is within that margin. Signs are counted likewise. A percentage is null where the mean size is within the margin. Agreement between methods doesn't show that they're right.", "quantities": [{"quantity": "the thermal resistivity that 1e20 defects per cm³ add at 300 K, in m K/kW", "methods_and_checks": ["Each value is from VASP's force constants in that method, our T-matrix for one defect, and phono3py's Boltzmann equation, with our own sum over the three lowest branches. HSE06 and PBEsol take part of their force constants from r²SCAN, so the three aren't independent. Scattering by free carriers is left out, and for dopants that give them the measured added resistivity is typically four times r²SCAN's. For other impurities r²SCAN's is typically off by a factor of 1.6, either way. Both missed our pass mark of 1.5. Defects nearly always lower the conductivity, so the tally of signs says little here."], "members": [{"member": "ordered InGaZnO4", "r²SCAN": 1.71, "HSE06": 1.67, "PBEsol": 1.72}, {"member": "ZnO", "r²SCAN": 1.89, "HSE06": 1.61, "PBEsol": 1.87}], "agreement": {"all methods": {"on_each_member's_sign": {"agree": 2, "disagree": 0}, "on_each_pair's_order": {"agree": 0, "disagree": 1}}, "HSE06 against r²SCAN": {"on_each_member's_sign": {"agree": 2, "disagree": 0}, "on_each_pair's_order": {"agree": 0, "disagree": 1}, "mean_difference": -0.16, "mean_absolute_difference_as_percent_of_the_mean_size": 8.9, "mean_absolute_difference_in_changes_between_members_as_percent_of_their_mean_size": 133.3}, "PBEsol against r²SCAN": {"on_each_member's_sign": {"agree": 2, "disagree": 0}, "on_each_pair's_order": {"agree": 1, "disagree": 0}, "mean_difference": -0.005, "mean_absolute_difference_as_percent_of_the_mean_size": 0.8, "mean_absolute_difference_in_changes_between_members_as_percent_of_their_mean_size": 16.7}}}, {"quantity": "the fall in the conductivity, as a mean over directions, at 300 K with 1e20 defects per cm³, in per cent", "methods_and_checks": ["Each value is from VASP's force constants in that method, our T-matrix for one defect, and phono3py's Boltzmann equation, with our own sum over the three lowest branches. HSE06 and PBEsol take part of their force constants from r²SCAN, so the three aren't independent. Scattering by free carriers is left out, and for dopants that give them the measured added resistivity is typically four times r²SCAN's. For other impurities r²SCAN's is typically off by a factor of 1.6, either way. Both missed our pass mark of 1.5. Defects nearly always lower the conductivity, so the tally of signs says little here."], "members": [{"member": "ordered InGaZnO4", "r²SCAN": 4.0, "HSE06": 4.1, "PBEsol": 3.9}, {"member": "ZnO", "r²SCAN": 7.9, "HSE06": 7.7, "PBEsol": 7.6}], "agreement": {"margin": 1.0, "all methods": {"on_each_member's_sign": {"agree": 2, "disagree": 0}, "on_each_pair's_order": {"agree": 1, "disagree": 0}}, "HSE06 against r²SCAN": {"on_each_member's_sign": {"agree": 2, "disagree": 0}, "on_each_pair's_order": {"agree": 1, "disagree": 0}, "mean_difference": -0.05, "mean_absolute_difference_as_percent_of_the_mean_size": 2.5, "mean_absolute_difference_in_changes_between_members_as_percent_of_their_mean_size": 7.7}, "PBEsol against r²SCAN": {"on_each_member's_sign": {"agree": 2, "disagree": 0}, "on_each_pair's_order": {"agree": 1, "disagree": 0}, "mean_difference": -0.2, "mean_absolute_difference_as_percent_of_the_mean_size": 3.4, "mean_absolute_difference_in_changes_between_members_as_percent_of_their_mean_size": 5.1}}}, {"quantity": "the guest's mean stiffness against being moved alone, as a change in per cent from that of the atom that it replaces", "methods_and_checks": ["Each value is from VASP's force constants in that method, our T-matrix for one defect, and phono3py's Boltzmann equation, with our own sum over the three lowest branches. HSE06 and PBEsol take part of their force constants from r²SCAN, so the three aren't independent. Scattering by free carriers is left out, and for dopants that give them the measured added resistivity is typically four times r²SCAN's. For other impurities r²SCAN's is typically off by a factor of 1.6, either way. Both missed our pass mark of 1.5."], "members": [{"member": "ordered InGaZnO4", "r²SCAN": 73.0, "HSE06": 78.0, "PBEsol": 66.0}, {"member": "ZnO", "r²SCAN": 75.0, "HSE06": 83.0, "PBEsol": 67.0}], "agreement": {"margin": 2.0, "all methods": {"on_each_member's_sign": {"agree": 2, "disagree": 0}, "on_each_pair's_order": {"agree": 0, "disagree": 0, "too_close_to_tell": 1}}, "HSE06 against r²SCAN": {"on_each_member's_sign": {"agree": 2, "disagree": 0}, "on_each_pair's_order": {"agree": 0, "disagree": 0, "too_close_to_tell": 1}, "mean_difference": 6.5, "mean_absolute_difference_as_percent_of_the_mean_size": 8.8, "mean_absolute_difference_in_changes_between_members_as_percent_of_their_mean_size": null}, "PBEsol against r²SCAN": {"on_each_member's_sign": {"agree": 2, "disagree": 0}, "on_each_pair's_order": {"agree": 0, "disagree": 0, "too_close_to_tell": 1}, "mean_difference": -7.5, "mean_absolute_difference_as_percent_of_the_mean_size": 10.1, "mean_absolute_difference_in_changes_between_members_as_percent_of_their_mean_size": null}}}]}